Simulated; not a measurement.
{"formula": "GaN", "space_group": "P6_3mc", "property": "infrared spectrum", "method": {"name": "r²SCAN, from the harmonic vibrations at Γ and the Born charges", "program": "dft", "known_error": "In our tests of r²SCAN on 200 measured infrared and Raman lines of 41 crystals, half of the frequencies were within 1.6% and nine in ten within 7%, soft ones worst, but no intensity was compared with a measurement."}, "notes": ["By symmetry, the optical modes are 2E2, seen in Raman spectra alone; A1 + E1, seen in both Raman and infrared spectra; and 2B1, seen in neither.", "The lines are at their harmonic, transverse frequencies. Stability away from Γ wasn't calculated. Intensities are areas, averaged over directions and for a mole of the formula as it's written. A relative one has the largest as 100, and is null where symmetry forbids the line. Brackets give the direction of the field that is absorbed. Only the main shares of the kinetic energy are given. A line with no motion named may still stretch bonds.", "The remaining notes are on the crystal's structure and ground state.", "The gap in r²SCAN is typically 20 to 30% too narrow, by our tests."], "structure": {"cell": {"a": 3.183, "c": 5.183}, "sites": [["Ga", "2b", "1/3", "2/3", 0], ["N", "2b", "1/3", "2/3", 0.3769]], "relaxed_in": "r²SCAN", "starting_structure": "a calculated one from the Materials Project"}, "values": {"infrared_active_lines": 2, "strongest_line_cm-1": 554, "its_intensity_km_per_mol": 1158, "total_intensity_km_per_mol": 1797, "highest_polar_longitudinal_frequency_cm-1": 739, "lines": [{"frequency_cm-1": 143, "symmetry": "E2", "relative_intensity": null, "raman_active": true, "kinetic_energy": "Ga 88%"}, {"frequency_cm-1": 335, "symmetry": "B1", "relative_intensity": null, "raman_active": false, "kinetic_energy": "Ga 100%"}, {"frequency_cm-1": 530, "symmetry": "A1 (∥ c)", "relative_intensity": 55, "raman_active": true, "kinetic_energy": "N 83%, Ga 17%", "motion": "stretches Ga–N"}, {"frequency_cm-1": 554, "symmetry": "E1 (⊥ c)", "relative_intensity": 100, "raman_active": true, "kinetic_energy": "N 83%, Ga 17%", "motion": "stretches Ga–N"}, {"frequency_cm-1": 564, "symmetry": "E2", "relative_intensity": null, "raman_active": true, "kinetic_energy": "N 88%", "motion": "stretches Ga–N"}, {"frequency_cm-1": 696, "symmetry": "B1", "relative_intensity": null, "raman_active": false, "kinetic_energy": "N 100%", "motion": "stretches Ga–N"}]}, "measured": ["The measured highest zone-centre phonon that isn't an LO mode is 692 cm⁻¹, a silent mode, inactive in Raman and infrared spectra, at 300 K, by inelastic x-ray scattering, on a single crystal (Ruf et al., Physical Review Letters, 2001).", "A measured frequency includes anharmonicity, which a harmonic one leaves out, and a mode that the measurement doesn't see can lie higher.", "Measured: zone-centre LO phonon 741 cm⁻¹ (E1, Raman).", "Measured: zone-centre LO phonon 735 cm⁻¹ (wurtzite, 298 K).", "Measured: zone-centre LO phonon 92 meV, or 742 cm⁻¹."], "ground_state": {"method": "r²SCAN", "program": "dft", "energy_above_hull_meV_per_atom": 0, "magnetic_order": "none"}, "notes_on_the_results": {"notes": ["The measured lines, matched by symmetry and order, are as quoted by López-Apreza et al. (arXiv:0811.0380) and as quoted by Davydov et al. (PMC7911830).", "The Born charges, as means over directions and each element's atoms, are 2.68 for Ga and −2.68 for N."]}, "run_times": {"this_property": ["r²SCAN DFPT Γ-point phonons, permittivity and Born charges with their ground state (4 atoms, 486 k-points, 600-point k-mesh for the field's response in a reduced basis): 75 s on 4 vCPUs (Intel Xeon)."]}}